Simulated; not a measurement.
{"formula": "CdZnTeSe", "space_group": "P3m1", "property": "relaxed structure and formation energy", "method": {"name": "r²SCAN+rVV10", "program": "dft"}, "notes": ["A learned potential took the relaxation's first steps, and DFT finished it. No distortion of lower symmetry was looked for, except any that an order of spins or orbitals brings, so the crystal may be unstable against one.", "The values with spin–orbit coupling rest on a further run, with no atom moved. All the others leave it out.", "The hull is built from a list of measured and predicted phases of these elements, in the same method. Most of those were relaxed by a learned potential and then loosely by DFT, which in a few left the potential's cell as it was.", "The relaxed crystal is itself among the listed phases, one from the Materials Project.", "Its two gaps alone don't show whether spin–orbit coupling has inverted the bands.", "With spin–orbit coupling a gap in r²SCAN+rVV10 is usually too narrow, unless the bands are inverted, so it needn't be nearer the real one than the gap without."], "caution": "Some of these results are doubtful; see the notes after them.", "values": {"formation_energy_eV_per_atom": -0.565, "energy_above_hull_meV_per_atom": 107, "cohesive_energy_eV_per_atom": 2.62, "band_gap_eV": 0.33, "gap_is_direct": true, "least_direct_gap_eV": 0.33, "density_g_per_cm3": 5.65, "volume_Å3_per_atom": 28.23, "magnetic_order": "none", "formation_energy_with_spin_orbit_eV_per_atom": -0.561, "band_gap_with_spin_orbit_eV": 0.07, "least_direct_gap_with_spin_orbit_eV": 0.07, "dimensions_of_bonding": 3, "is_polar": true, "nearest_neighbours_Å": {"Zn–Se": 2.56, "Cd–Se": 2.62, "Zn–Te": 2.63}, "neighbours": {"Cd": "1 Se at 2.62 Å and 3 Te at 2.75 Å [CdSeTe₃ tetrahedron, angles 102 to 116°]", "Zn": "3 Se at 2.56 Å and 1 Te at 2.63 Å [ZnSe₃Te tetrahedron, angles 105 to 113°]", "Te": "1 Zn at 2.63 Å and 3 Cd at 2.75 Å", "Se": "3 Zn at 2.56 Å and 1 Cd at 2.62 Å"}, "lowest_mixture_of_other_formulas": [{"formula": "CdTe", "space_group": "F-43m", "share_of_atoms": 0.5, "formation_energy_eV_per_atom": -0.517, "structure_is_from": "the Materials Project"}, {"formula": "ZnSe", "space_group": "F-43m", "share_of_atoms": 0.5, "formation_energy_eV_per_atom": -0.828, "structure_is_from": "the Materials Project"}], "energy_above_that_mixture_meV_per_atom": 107}, "structure": {"cell": {"a": 4.268, "c": 7.159}, "sites": [["Cd", "1a", 0, 0, 0], ["Zn", "1b", "1/3", "2/3", 0.4616], ["Te", "1b", "1/3", "2/3", 0.8285], ["Se", "1a", 0, 0, 0.3667]], "relaxed_in": "r²SCAN+rVV10", "before_relaxation": {"source": "a calculated one from the Alexandria database", "space_group": "P3m1", "cell": {"a": 4.346, "c": 7.252}, "sites": [["Cd", "1a", 0, 0, 0], ["Zn", "1b", "1/3", "2/3", 0.4639], ["Te", "1b", "1/3", "2/3", 0.8319], ["Se", "1a", 0, 0, 0.3681]]}}, "notes_on_the_results": {"notes": ["With a gap as narrow as this crystal's, r²SCAN+rVV10 can put the wrong valley lowest, as it does in Ge.", "Through its 3 Te and 1 Se, Cd shares corners with 6 Cd (Cd–Te–Cd 102°) and 6 Zn. Through its 1 Te and 3 Se, Zn shares corners with 6 Cd and 6 Zn (Zn–Se–Zn 113°).", "The formation energy is relative to hcp Cd, hcp Zn, trigonal Te and trigonal Se.", "Another structure of this formula, one from the Materials Project in space group R3m, lies 2 meV per atom below the crystal, which counts as a tie, and has nearly the same volume.", "No moments survive from a start with parallel spins.", "The band gap is direct, at Γ.", "In r²SCAN+rVV10, a gap as narrow as this crystal's is often half the real one, or less."], "on_the_method": {"known_error": "On compounds with a large volume per atom in our tests, it missed measured formation enthalpies by 0.06 eV per atom and volumes by 1.7% on average. Its competing phases and elements may have used any of our builds. Put on one zero, their energies agreed within 0.13 meV per atom in nine of ten, but about one magnetic run in fifty ended in another state."}}, "run_times": {"relaxation_and_ground_state": ["The learned potential PET-MAD, first guess at the structure, which DFT may not use (4 atoms): 13 s on 4 vCPUs (AMD EPYC).", "r²SCAN+rVV10 single point, 6 runs (4 atoms): from 6 s (144 k-points, light settings) to 12 s (576 k-points) on 4 vCPUs (AMD EPYC), summing to 58 s.", "r²SCAN+rVV10 relaxation (4 atoms, 196 k-points, 5 steps): 12 s on 4 vCPUs (AMD EPYC).", "r²SCAN+rVV10 single point with band energies, 2 runs (4 atoms, 243 k-points): 9 s (bands at 4 k-points) and 15 s (bands at 173 k-points) on 4 vCPUs (AMD EPYC).", "r²SCAN+rVV10+SOC single point with band energies (4 atoms, 144 k-points, bands at 6 k-points): 13 s on 4 vCPUs (AMD EPYC).", "r²SCAN+rVV10+SOC single point with band energies (4 atoms, 144 k-points, with a search for the band edges over many further k-points): 8 s on 16 vCPUs (AMD EPYC).", "Together these used 10 vCPU-minutes."]}}